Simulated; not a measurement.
{"material": "P-6m2 NbN(10-11) on Pm-3m ZrIr₃(110)", "family": "joints between two conductors", "design": {"substrate": "ZrIr3", "film": "NbN P-6m2", "fit": 1}, "method": "One abrupt interface between two stoichiometric slabs in vacuum, at 0 K, with the film strained to the substrate. Indices are on the axes of each space group's standard setting. Each crystal was relaxed beforehand in r²SCAN+rVV10 in VASP. The learned potential PET-MAD ranked its faces and endings, and with D3 chose the arrangement, and but for magnetic metals and some other magnets set the film's thinning and inner displacements and each slab's far face, which DFT holds as they are. r²SCAN+rVV10 in our DFT code (PAW, 480 eV, dipole correction) relaxed up to 6 Å on each side of the interface, and the same atoms of each slab alone, for up to three pairs of endings. The values are those of the pair with the highest work of separation less the cost of its two cuts, which is the potential's less what the bare slabs gain in DFT.", "check_against_measurements": {"summary": "The works were compared with published values for 30 pairs. The 6 pairs of solid elements, whose values rest on estimated surface energies, were 0.27 J/m² off (root mean square), but the 24 of a metal on a carbide, nitride or boride, mostly measured as liquid drops and then raised by 28% (the median by which the solid metals' calculated surface energies exceed their liquids' measured surface tensions), were 1.3 J/m² too high on average, and their differences hardly beat predicting none (1.15 against 1.26 J/m²). The work functions of 41 faces, nearly all of elements, were 0.31 eV off, and 0.11 eV too low on average. Works between other compounds, and the distance, are unchecked. About a fifth of the library was added after this comparison: most of its magnets, ordered alloys and semimetals, every crystal of over 24 atoms, and those with Pr, Nd or a noble gas.", "properties": {"work of separation": {"bar": "missed, with an error in a change of 1.18 J/m², against a bar of 0.45 and 1.44 for predicting no change", "least_change_taken_as_resolved": "1.45 J/m²"}, "contact potential": {"bar": "missed, with an error in a change of 0.41 eV, against a bar of 0.30 and 0.82 for predicting no change", "least_change_taken_as_resolved": "0.45 eV"}}}, "warnings": ["Nothing tests how far the two crystals would react in time, or whether this interface could be grown. Other faces, endings or oxygen contents can give very different values."], "substrate": {"formula": "ZrIr3", "space_group": "Pm-3m", "lattice_lengths_A": [3.943, 3.943, 3.943], "face": "(110)", "cells_in_the_ending": 1, "outer_planes_before_relaxing": "Ir₂, ZrIr at 1.4 Å, Ir₂ at 2.8 Å", "on_the_relaxed_bare_face": "each element's outermost atom lies at a depth of 0.0 Å for Ir and 1.2 Å for Zr", "bare_work_function_eV": 4.73}, "film": {"formula": "NbN", "space_group": "P-6m2", "lattice_lengths_A": [2.948, 2.948, 2.873], "face": "(10-11)", "cells_in_the_ending": 1, "outer_planes_before_relaxing": "Nb, N at 0.3 Å, Nb at 1.9 Å, N at 2.2 Å", "on_the_relaxed_bare_face": "each element's outermost atom lies at a depth of 0.0 Å for Nb and 0.4 Å for N", "note": "The lattice lengths are the unstrained crystal's, and the bare levels the strained film's.", "bare_work_function_eV": 3.76}, "fit": "4 cells of NbN(10-11) on 2 of ZrIr₃(110), with [11-2-3] along [001], in 44.0 Å² and 96 atoms; the film is strained by +1.3% and −4.2% in the plane and +0.8% along its normal", "values": {"work_of_separation_J_per_m2": 5.27, "shortest_distance_across_A": 2.19, "contact_potential_eV": -0.97}, "standard_errors": {}, "definitions": {"work_of_separation_J_per_m2": "The energy to part the interface into two relaxed slabs, with the film still strained.", "shortest_distance_across_A": "The shortest distance between an atom of the substrate and one of the film.", "contact_potential_eV": "The film's work function less the substrate's, on the bare faces that join."}, "search": ["the learned potential PET-MAD, with D3's dispersion, relaxed 32 placings of 2 pairs of endings, and has a work of separation of 5.29 J/m² for this one", "ZrIr₃ ends, before relaxing and in one cell of its face, in Ir₂, ZrIr at 1.4 Å, Ir₂ at 2.8 Å", "NbN ends, before relaxing and in one cell of its face, in Nb, N at 0.3 Å, Nb at 1.9 Å, N at 2.2 Å"], "other_endings": ["in the same DFT with ZrIr₃ ending in ZrIr, Ir₂ at 1.4 Å, ZrIr at 2.8 Å, which ranks 1.57 J/m² behind: contact potential −0.18 eV and work of separation 3.71 J/m², with a bare work function of 3.93 eV for ZrIr₃ and N–Ir nearest across (its joined cell's furthest atom, of Zr, moved 0.25 Å)"], "bonding": "shortest distance across 2.19 Å (N–Ir, the film's atom first); contacts within 1.17 times their covalent radii and 0.7 Å of both atoms' shortest: N–Ir 4.5 per nm² at 2.19–2.32 Å, Nb–Ir 20.5 per nm² at 2.50–3.24 Å, Nb–Zr 2.3 per nm² at 3.22 Å", "structure": {"cell_A": [[3.943, 0.0, 0.0], [0.0, 11.152, 0.0], [0.0, 0.0, 40.32]], "symbols": "Zr Ir Ir Ir Zr Ir Ir Ir Zr Ir Ir Ir Zr Ir Ir Ir Zr Ir Ir Ir Zr Ir Ir Ir Zr Ir Ir Ir Zr Ir Ir Ir Zr Ir Ir Ir Zr Ir Ir Ir N Nb N Nb N Nb N Nb N Nb N Nb N Nb N Nb N Nb N Nb N Nb N Nb N Nb N Nb N Nb N Nb N Nb N Nb N Nb N Nb N Nb N Nb N Nb N Nb N Nb N Nb N Nb N Nb", "substrate_atoms": 40, "positions_from_the_learned_potential_A": [[0.0, 2.79, 7.09], [0.0, 11.15, 7.17], [1.97, 4.17, 8.35], [1.97, 1.39, 8.35], [3.94, 11.15, 9.83], [0.0, 2.79, 9.76], [1.97, 1.4, 11.19], [1.97, 4.17, 11.19], [0.0, 2.79, 12.59], [0.0, 0.0, 12.59], [1.97, 4.18, 13.98], [1.97, 1.39, 13.98], [3.94, 0.01, 15.39], [0.0, 2.78, 15.37], [1.98, 1.39, 16.81], [1.96, 4.18, 16.79], [3.92, 2.79, 18.13], [0.02, 0.01, 18.24], [1.89, 4.2, 19.54], [1.99, 1.43, 19.59], [0.0, 8.36, 7.09], [0.0, 5.57, 7.17], [1.97, 9.75, 8.35], [1.97, 6.97, 8.35], [3.94, 5.58, 9.83], [0.0, 8.36, 9.76], [1.97, 6.98, 11.19], [1.97, 9.75, 11.19], [0.0, 8.36, 12.59], [0.0, 5.58, 12.59], [1.97, 9.76, 13.98], [1.97, 6.97, 13.98], [3.94, 5.56, 15.37], [3.94, 8.37, 15.38], [1.96, 6.98, 16.7], [1.97, 9.75, 16.75], [0.01, 8.36, 18.16], [3.93, 5.57, 18.2], [2.02, 9.85, 19.43], [1.96, 6.84, 19.37], [0.7, 9.27, 33.23], [3.76, 7.36, 32.98], [2.78, 8.53, 31.39], [0.81, 9.34, 31.08], [0.84, 7.75, 29.47], [2.82, 8.56, 29.14], [2.86, 6.97, 27.55], [0.89, 7.79, 27.22], [3.88, 8.99, 25.65], [2.91, 7.0, 25.31], [1.96, 8.21, 23.76], [3.92, 9.02, 23.41], [0.06, 7.48, 21.93], [3.11, 5.51, 21.39], [3.65, 0.9, 33.23], [2.78, 10.15, 32.98], [1.8, 0.16, 31.39], [3.76, 0.97, 31.08], [3.8, 10.54, 29.47], [1.84, 0.2, 29.14], [1.87, 9.76, 27.55], [3.85, 10.57, 27.22], [2.89, 0.63, 25.63], [1.91, 9.8, 25.31], [0.95, 11.01, 23.71], [2.91, 0.66, 23.36], [2.95, 10.23, 21.89], [2.0, 8.23, 21.46], [2.67, 3.69, 33.23], [1.79, 1.79, 32.98], [0.81, 2.95, 31.39], [2.78, 3.76, 31.08], [2.82, 2.17, 29.47], [0.85, 2.99, 29.14], [0.89, 1.4, 27.55], [2.86, 2.21, 27.22], [1.92, 3.41, 25.6], [0.92, 1.44, 25.28], [3.93, 2.64, 23.64], [1.97, 3.45, 23.31], [1.99, 1.83, 21.76], [0.89, 11.01, 21.43], [1.68, 6.48, 33.23], [0.81, 4.57, 32.98], [3.77, 5.74, 31.39], [1.79, 6.55, 31.08], [1.83, 4.96, 29.47], [3.81, 5.77, 29.14], [3.84, 4.19, 27.55], [1.88, 5.0, 27.22], [0.93, 6.19, 25.63], [3.89, 4.21, 25.27], [2.98, 5.42, 23.68], [1.01, 6.23, 23.37], [1.12, 4.63, 21.75], [0.01, 2.67, 21.31]], "relaxed_positions_A": [[0.0, 2.79, 7.09], [0.0, 11.15, 7.17], [1.97, 4.17, 8.35], [1.97, 1.39, 8.35], [3.94, 11.15, 9.83], [0.0, 2.79, 9.76], [1.97, 1.4, 11.19], [1.97, 4.17, 11.19], [0.0, 2.79, 12.59], [0.0, 0.0, 12.59], [1.97, 4.18, 13.98], [1.97, 1.39, 13.98], [3.94, 0.02, 15.38], [-0.01, 2.79, 15.39], [1.97, 1.4, 16.81], [1.94, 4.19, 16.81], [3.9, 2.78, 18.13], [0.03, -0.01, 18.24], [1.83, 4.22, 19.59], [1.95, 1.44, 19.62], [0.0, 8.36, 7.09], [0.0, 5.57, 7.17], [1.97, 9.75, 8.35], [1.97, 6.97, 8.35], [3.94, 5.58, 9.83], [0.0, 8.36, 9.76], [1.97, 6.98, 11.19], [1.97, 9.75, 11.19], [0.0, 8.36, 12.59], [0.0, 5.58, 12.59], [1.97, 9.76, 13.98], [1.97, 6.97, 13.98], [3.94, 5.56, 15.36], [3.94, 8.37, 15.36], [1.96, 6.98, 16.7], [1.97, 9.77, 16.74], [0.01, 8.37, 18.09], [3.9, 5.6, 18.23], [2.02, 9.82, 19.42], [1.94, 6.86, 19.38], [0.77, 9.24, 33.26], [3.84, 7.34, 33.01], [2.86, 8.51, 31.41], [0.88, 9.31, 31.11], [0.92, 7.73, 29.49], [2.9, 8.54, 29.17], [2.93, 6.95, 27.57], [0.96, 7.76, 27.25], [3.95, 8.97, 25.67], [2.98, 6.98, 25.33], [2.03, 8.19, 23.78], [3.99, 8.99, 23.43], [0.14, 7.45, 21.96], [3.15, 5.49, 21.37], [3.73, 0.88, 33.26], [2.85, 10.13, 33.01], [1.87, 0.14, 31.41], [3.84, 0.95, 31.11], [3.87, 10.51, 29.49], [1.91, 0.18, 29.17], [1.94, 9.74, 27.57], [3.92, 10.55, 27.25], [2.96, 0.61, 25.65], [1.98, 9.78, 25.34], [1.02, 10.99, 23.74], [2.99, 0.64, 23.38], [3.02, 10.21, 21.95], [2.08, 8.22, 21.46], [2.74, 3.67, 33.26], [1.87, 1.76, 33.01], [0.88, 2.93, 31.41], [2.85, 3.74, 31.11], [2.89, 2.15, 29.49], [0.93, 2.96, 29.17], [0.96, 1.38, 27.57], [2.93, 2.19, 27.25], [1.99, 3.39, 25.63], [0.99, 1.42, 25.31], [4.0, 2.62, 23.67], [2.03, 3.43, 23.34], [2.06, 1.8, 21.78], [1.0, 10.97, 21.45], [1.76, 6.46, 33.26], [0.88, 4.55, 33.01], [3.84, 5.72, 31.41], [1.87, 6.53, 31.11], [1.9, 4.94, 29.49], [3.88, 5.75, 29.17], [3.92, 4.16, 27.57], [1.95, 4.98, 27.25], [1.01, 6.17, 25.65], [3.96, 4.2, 25.3], [3.05, 5.4, 23.69], [1.08, 6.2, 23.38], [1.16, 4.61, 21.77], [0.08, 2.65, 21.35]], "largest_force_eV_per_A": 0.04}, "run_times": ["structure search with the learned potential PET-MAD and D3 (96 atoms): 220 s on 16 vCPUs (AMD EPYC).", "r²SCAN+rVV10 relaxation of a slab in our DFT code, 5 runs (40 to 96 atoms): 32 to 419 s each on 16 vCPUs (Intel Xeon).", "r²SCAN+rVV10 single point of a slab in our DFT code, 5 runs (40 to 96 atoms): 47 to 433 s each on 16 vCPUs (AMD EPYC, Intel Xeon)."]}